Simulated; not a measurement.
{"formula": "Rb2K2ZnBi2", "space_group": "R-3m", "property": "orbital make-up of the electronic states", "method": {"name": "r²SCAN+rVV10, with Löwdin's projections of the states", "program": "our DFT code", "known_error": "In our tests on 61 crystals, our DFT code and VASP agreed within 0.05 eV on a centre and 1 point on a share nine times in ten, but another choice of orbitals often changes a share by 10 to 60% of itself, and typically moves a centre by 0.1 eV, or by 0.3 for an early metal's d and 0.7 for a metal's p."}, "notes": ["Our DFT code projects the states on free atoms' orbitals, made orthogonal by Löwdin's method, and our own script averages over energy, so counts and shares are approximate.", "A shell's centre is the mean energy of the middle 80% of its filled states, over all its element's atoms, and its marks are the means around their 10% and 90% points. Its count includes its share of the bonds, so a formally empty shell has one too.", "In our tests against measurement (in arXiv:1505.05245 and arXiv:2007.11150), r²SCAN put the d states of Zn and Cd 1.6 to 3.2 eV too high.", "Energies are from the valence-band top, and states are counted down to −17 eV. A shell may have gaps between its marks, so its centre is a mean and needn't be a level. Weight in a distant band can pull a mark far out, and the centre too.", "The shares of the highest filled and the lowest empty state are means over any states that are degenerate with them. Those within 0.3 eV can differ, since a flatter band nearby can outweigh that state.", "These states are calculated without spin–orbit coupling, which would split Bi 6p and Rb 4p, and could mix or swap the make-up of the band edges.", "The remaining notes are on the crystal's structure and ground state.", "The ground state's two gaps alone don't show whether spin–orbit coupling has inverted the bands.", "Without spin–orbit coupling, the gap in r²SCAN+rVV10 of a compound of Pb, Bi or Po can be far wider than the real one, as it is in PbTe and Bi₂Te₃.", "With spin–orbit coupling a gap in r²SCAN+rVV10 is usually too narrow, unless the bands are inverted, so it needn't be nearer the real one than the gap without."], "caution": "Some of these results are doubtful; see the notes after them.", "structure": {"cell": {"a": 6.179, "c": 29.018}, "sites": [["Rb", "6c", 0, 0, 0.3759], ["K", "6c", 0, 0, 0.2092], ["Zn", "3a", 0, 0, 0], ["Bi", "6c", 0, 0, 0.0877]], "relaxed_in": "r²SCAN+rVV10", "starting_structure": "a calculated one from the Open Quantum Materials Database"}, "values": {"filled_shells": {"Rb 4p": {"electrons_per_atom": 6.0, "centre_eV": -12.04, "lower_mark_eV": -12.1, "upper_mark_eV": -11.9}, "K 3p": {"electrons_per_atom": 6.0, "centre_eV": -14.67, "lower_mark_eV": -14.7, "upper_mark_eV": -14.6}, "Zn 3d": {"electrons_per_atom": 10.0, "centre_eV": -6.88, "lower_mark_eV": -6.9, "upper_mark_eV": -6.8}, "Bi 6s": {"electrons_per_atom": 1.8, "centre_eV": -9.66, "lower_mark_eV": -9.9, "upper_mark_eV": -8.0}, "Bi 6p": {"electrons_per_atom": 4.6, "centre_eV": -0.73, "lower_mark_eV": -2.4, "upper_mark_eV": -0.1}}, "shares_within_0.3_eV_of_the_valence_band_top_percent": {"Bi 6p": 92, "Zn 3d": 1, "the rest": 7}, "shares_within_0.3_eV_of_the_conduction_band_bottom_percent": {"Bi 6s": 17, "Bi 6p": 14, "Zn 3d": 1, "the rest": 69}, "shares_of_the_highest_filled_state_percent": {"Bi 6p": 95, "Zn 3d": 1, "the rest": 4}, "shares_of_the_lowest_empty_state_percent": {"Bi 6s": 19, "Bi 6p": 7, "Zn 3d": 1, "the rest": 73}}, "ground_state": {"method": "r²SCAN+rVV10", "program": "our DFT code", "energy_above_hull_meV_per_atom": 11, "magnetic_order": "none"}, "notes_on_the_results": {"notes": ["The highest energy at which Rb 4p holds most of the states is −11.92 eV, and the next band begins 1.90 eV above that. The highest energy at which K 3p holds most of the states is −14.62 eV, and the next band begins 2.45 eV above that.", "The rest of the states lies in shells that aren't named, such as most elements' outer s, or in no orbital, as between the atoms. At the conduction-band bottom it is so large that the named shells are a poor description. Most metals' empty p shells aren't projected on, so their neighbours' counts and shares take in part of that weight."]}, "run_times": {"this_property": ["Our DFT code, r²SCAN+rVV10 single point with density of states (7 atoms, 6×6×6 k-mesh, 11×11×11 k-mesh for the density of states): 31 s on 16 vCPUs (Intel Xeon)."]}}